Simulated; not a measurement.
{"formula": "NbSn5", "space_group": "Pmma", "property": "Mössbauer parameters", "of": {"nucleus": "119Sn"}, "method": {"name": "r²SCAN", "program": "dft", "known_error": "In our tests its isomer shifts missed 27 measured ones by 0.12 mm/s on average, and its splittings were typically a quarter off, and too large for tin(II)."}, "notes": ["The parameters are for atoms at rest. Velocities are for the γ ray of 23.87 keV. The splitting has the sign of eQVzz, for the excited level's tabulated quadrupole moment Q of −132 mb (Stone, IAEA, INDC(NDS)-0833, 2021). A site's number counts its element's sites in the structure's order.", "The isomer shift is against CaSnO₃ or SnO₂, from the density at the nucleus by a straight line that is fitted to the measured shifts of 27 sites. How well it ranks similar crystals hasn't been tested.", "Spin–orbit coupling is left out, which can move the gradients at and beside Sn. In our tests it moved some heavy elements' by next to nothing, and Bi's in Bi₂Se₃ by over half.", "The remaining notes are on the crystal's structure and ground state.", "r²SCAN puts grey tin, the reference for Sn, about 0.1 eV per atom too far below white tin, the metal (against the real difference in Mehl et al., arXiv:2010.07168). So a metal's formation energy can be about 0.1 eV too high for each Sn atom, as our fit to measured intermetallics also finds, with a wide scatter. That changes its energy above the hull only where elemental Sn is a competing phase."], "structure": {"cell": {"a": 8.746, "b": 3.948, "c": 8.61}, "sites": [["Nb", "2e", 0.25, 0, 0.2028], ["Sn", "2a", 0, 0, 0], ["Sn", "2e", 0.25, 0, 0.5424], ["Sn", "2f", 0.25, 0.5, 0.9397], ["Sn", "4j", 0.0182, 0.5, 0.3163]], "relaxed_in": "r²SCAN", "starting_structure": "a calculated one from the Alexandria database"}, "values": {"sites": {"Sn1": {"isomer_shift_mm_per_s": 2.2, "quadrupole_splitting_mm_per_s": 2.87, "Vzz_1e21_V_per_m2": -34.0, "asymmetry": 0.34, "Vzz_axis": "towards a neighbouring Nb"}, "Sn2": {"isomer_shift_mm_per_s": 2.72, "quadrupole_splitting_mm_per_s": 2.5, "Vzz_1e21_V_per_m2": -30.1, "asymmetry": 0.01, "Vzz_axis": "along c (towards a neighbouring Nb)"}, "Sn3": {"isomer_shift_mm_per_s": 2.15, "quadrupole_splitting_mm_per_s": 0.85, "Vzz_1e21_V_per_m2": -10.2, "asymmetry": 0.21, "Vzz_axis": "along c"}, "Sn4": {"isomer_shift_mm_per_s": 2.36, "quadrupole_splitting_mm_per_s": -1.64, "Vzz_1e21_V_per_m2": 18.7, "asymmetry": 0.6, "Vzz_axis": "at 87° to its shortest bond (to Nb)"}}, "mean_isomer_shift_mm_per_s": 2.36}, "ground_state": {"method": "r²SCAN", "program": "dft", "energy_above_hull_meV_per_atom": 146, "magnetic_order": "none"}, "notes_on_the_results": {"notes": ["By Löwdin's projections, Sn1's valence shell holds 1.38 s and 2.48 p electrons, of which the p orbital along the axis of Vzz holds 1.02 electrons, and the two across it 0.73 each on average; Sn2's valence shell holds 1.65 s and 2.28 p electrons, of which the p orbital along the axis of Vzz holds 0.97 electrons, and the two across it 0.65 each on average; Sn4's valence shell holds 1.52 s and 2.48 p electrons, of which the p orbital along the axis of Vzz holds 0.69 electrons, and the two across it 0.89 each on average. These counts move charge from anions to cations, so they compare only between sites with like neighbours, and to about 0.03 electron. In our tests such counts followed large changes of a gradient, but not always those of about 10%. In a few test crystals an s electron was worth about +3.6 mm/s of shift, and a p electron −0.4.", "The remaining notes are on the crystal's structure and ground state.", "Started from a learned potential's guess instead, DFT relaxes the crystal into another form, with space group Pmma and 24.84 Å³ per atom, which is 11 meV per atom lower, and which the energy above the hull doesn't count."]}, "run_times": {"this_property": ["r²SCAN single point with electric field gradients (12 atoms, 648 k-points): 9 s on 16 vCPUs (AMD EPYC).", "r²SCAN single point with electric field gradients (12 atoms, 288 k-points): 58 s on 4 vCPUs (Intel Xeon).", "r²SCAN single point (12 atoms, 288 k-points): 42 s on 4 vCPUs (Intel Xeon).", "Together these used 9.1 vCPU-minutes."]}}